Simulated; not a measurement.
{"reaction": "SnCl4(AsH3) → SnCl4 + AsH3", "what": "Loss of AsH3 from (arsine)tetrachlorotin as a neutral molecule, in the gas", "ligands": {"AsH3": "arsine"}, "about": "Each species is calculated as one uncharged molecule in vacuum, in its lowest form found, whatever its form in a real solid, liquid or vapour. Molecules are chosen to fill series, and some have never been made.", "series": ["Loss of AsH3 from MCl4(AsH3) as a neutral molecule, in the gas", "Loss of L from SnCl4L as a neutral molecule, in the gas"], "method": {"program": "The DFT code, in Gaussian basis sets, with all electrons and scalar relativity (X2C).", "structures": "Shapes, conformers and spins were searched with the learned potential OrbMol-v2. The lowest few of each spin were then relaxed in PBE0-D3(BJ), which also gave the harmonic vibrations. That used x2c-TZVPPall on C and H, and the energies' basis on other atoms.", "energies": "Single points on those structures, each with a search for lower electronic states, in x2c-TZVPPall (quadruple zeta from K on) with added diffuse functions, and with no counterpoise correction. Open shells are unrestricted, and so is a singlet where that lowers it. Each species has the spin that is lowest in ωB97M-V, which is the main method. ωB97M(2) is a double hybrid.", "CCSD(T)": "On restricted Hartree–Fock orbitals, in x2c-TZVPPall, plus MP2's change on going to x2c-QZVPPall with added diffuse functions. Hf to Hg instead have cc-pwCVTZ-PP and cc-pwCVQZ-PP, with core potentials. The valence is correlated, with any shells just under it, and the rest is frozen. It isn't extrapolated to a complete basis.", "thermal_terms": "An ideal gas at 1 bar, of rigid rotors with PBE0-D3(BJ)'s unscaled harmonic vibrations. The entropy of modes under about 100 cm⁻¹ is damped by Grimme's formula. Only one conformer counts, so entropies and free energies of floppy molecules are rough. All the methods share these terms, and the spin–orbit shift.", "charges_and_bond_orders": "Intrinsic charges and spin populations come from the DFT code's own form of intrinsic atomic orbitals, and bond orders are Wiberg–Mayer indices in similar orbitals.", "spin_orbit_coupling": "Its shift is that of self-consistent two-component PBE0, in a triple-zeta basis with spin–orbit core potentials on heavy atoms. A light degenerate radical has its first-order lowering instead, and a free F, Cl or Br atom has its hydride's shift plus that lowering (an atom's from the DFT code's built-in PBE atom)."}, "check_against_measurements": "This reaction counts as unchecked, as the check had too few cases like it. On 25 measured binding enthalpies of neutral ligands (mostly CO on transition metals, and amines and ethers on group 13), ωB97M-V is off by a mean of 13 kJ/mol (12%), and misses the marks that were set beforehand.", "check_of_the_search": "Of 139 random reactions that were searched again, with 2.5 times the effort and other random starts, 0 of 263 species and 2 of 32 saddles came out over 4 kJ/mol lower. The largest fall in a barrier was 41 kJ/mol (13%). The reaction enthalpies moved by a mean of 0.1 kJ/mol (0.04%). That leaves out 1 whose repeat hadn't ended.", "products_less_reactants": {"enthalpy_at_298_K_kJ_per_mol": {"ωB97M-V": 7.9, "PBE0-D3(BJ)": 9.0, "r²SCAN-D4": 5.0, "ωB97M(2)": 6.3, "CCSD(T)": 5.7}, "agreement": "The 5 values agree on its sign. They span 4 kJ/mol, or 51% of ωB97M-V's.", "its_parts_kJ_per_mol": {"ωB97M-V electronic energy": 13.2, "spin–orbit shift": 0.0, "PBE0-D3(BJ) zero-point energy": -2.3, "heating to 298 K": -2.9}, "PBE0-D3(BJ)_entropy_at_298_K_J_per_mol_K": 106, "ωB97M-V_Gibbs_energy_at_1_bar_kJ_per_mol": {"298 K": -24, "500 K": -49, "700 K": -74}, "D3(BJ)_dispersion's_part_of_PBE0's_value_kJ_per_mol": 11.1}, "the_broken_bond_in_PBE0-D3(BJ)": {"ligand": "AsH3", "binds": "not bonded to the centre", "distances_Å": {"Sn–As": 3.695}, "bond_order": 0.06, "ligand's_intrinsic_charge_e": 0.03, "ligand's_Bader_charge_e": 0.03, "electronic_energy_to_part_the_unrelaxed_fragments_kJ_per_mol": 17, "their_relaxation_afterwards_kJ_per_mol": {"the rest": -3, "the ligand": 0}}, "ceilings_on_the_rate": {"method": "A rough ceiling, as no path was searched: the equilibrium constant, times the rate at which the two products would rejoin if every collision of hard spheres 5 Å across did so, and at most kT/h. A barrier to rejoining, a change of spin or the need to line up makes the real rate lower, perhaps by powers of ten. It's the forward rate alone, in the high-pressure limit, so a small molecule at a reactor's pressure can be far slower, and a surface far faster. The rates aren't checked against measurements, and an error of 10 kJ/mol changes one 8-fold at 300 °C. The methods share their entropies, whose error can be tenfold too, and isn't in the spread.", "200 °C": "In every method it's at the cap that kT/h sets, 10^13.0 per s, so the energies don't limit it.", "300 °C": "In every method it's at the cap that kT/h sets, 10^13.1 per s, so the energies don't limit it.", "400 °C": "In every method it's at the cap that kT/h sets, 10^13.1 per s, so the energies don't limit it."}, "species": [{"species": "SnCl4(AsH3)", "name": "(arsine)tetrachlorotin", "formula": "H3AsCl4Sn", "spin": "singlet", "starts_relaxed": {"by the learned potential": 32, "by DFT, until clearly higher": 5}, "in_PBE0-D3(BJ)": {"bonds_to_the_centre": [{"ligand": "Cl", "count": 4, "distances_Å": {"Sn–Cl": 2.293}, "bond_order": 0.84, "relaxed_force_constant_N_per_m": 235, "ligand's_intrinsic_charge_e": -0.33}, {"ligand": "AsH3", "count": 1, "binds": "not bonded to the centre", "distances_Å": {"Sn–As": 3.695}, "bond_order": 0.06, "ligand's_intrinsic_charge_e": 0.03}], "angles_degrees": {"Cl–Sn–Cl": [106, 112]}, "centre's_charge_e": {"intrinsic": 1.29, "Bader": 2.07}, "dipole_moment_D": 1.46, "highest_filled_level_eV": -8.06, "orbital_gap_eV": 4.94, "zero_point_energy_kJ_per_mol": 72.4, "entropy_at_298_K_J_per_mol_K": 481, "strongest_harmonic_infrared_bands_[cm⁻¹,km/mol]": [[392, 76], [401, 116], [913, 68], [2212, 113], [2231, 129]], "atoms_Å": "Sn 0.000 0.000 0.000; Cl 2.266 -0.106 0.337; Cl -0.405 -1.053 -2.002; Cl -0.749 2.154 -0.244; Cl -1.177 -1.162 1.588; As 0.637 1.709 3.214; H 1.431 2.995 3.313; H 1.355 1.079 4.388; H -0.488 2.240 4.079"}}, {"species": "SnCl4", "name": "tin tetrachloride", "formula": "Cl4Sn", "spin": "singlet", "starts_relaxed": {"by the learned potential": 16, "by DFT, until clearly higher": 3}, "in_PBE0-D3(BJ)": {"bonds_to_the_centre": [{"ligand": "Cl", "count": 4, "distances_Å": {"Sn–Cl": 2.289}, "bond_order": 0.85, "relaxed_force_constant_N_per_m": 251, "ligand's_intrinsic_charge_e": -0.33}], "angles_degrees": {"Cl–Sn–Cl": [109, 110]}, "centre's_charge_e": {"intrinsic": 1.31, "Bader": 2.07}, "dipole_moment_D": 0.0, "highest_filled_level_eV": -9.78, "orbital_gap_eV": 6.59, "zero_point_energy_kJ_per_mol": 12.7, "entropy_at_298_K_J_per_mol_K": 364, "strongest_harmonic_infrared_bands_[cm⁻¹,km/mol]": [[123, 30], [403, 194]], "atoms_Å": "Sn 0.000 0.000 0.000; Cl -1.517 -1.010 -1.386; Cl 2.059 0.006 -1.000; Cl -0.657 2.154 0.410; Cl 0.115 -1.151 1.976"}}, {"species": "AsH3", "name": "arsine", "formula": "H3As", "smiles": "[AsH3]", "spin": "singlet"}], "notes_on_the_results": {"remarks": ["In the lowest form found, AsH3 is only loosely held, over 1.3 times the sum of the covalent radii from the centre."]}, "run_times": ["search over shapes, conformers and spins, with the learned potential OrbMol-v2, 3 runs (4 to 9 atoms): 18 to 92 s each on 4 vCPUs (AMD EPYC).", "PBE0-D3(BJ) relaxations and vibrations, in the DFT code (9 atoms): 534 s on 8 vCPUs (AMD EPYC).", "single points in four functionals, with PBE0's charges and bond orders, in the DFT code (9 atoms): 95 s on 8 vCPUs (AMD EPYC).", "PBE0-D3(BJ) relaxations and vibrations, in the DFT code, 2 runs (4 to 5 atoms): 25 to 192 s each on 4 vCPUs (AMD EPYC).", "single points in four functionals, with PBE0's charges and bond orders, in the DFT code, 2 runs (4 to 5 atoms): 11 to 29 s each on 4 vCPUs (AMD EPYC).", "PBE0 single points without and with spin–orbit coupling, in the DFT code, 3 runs (4 to 9 atoms): 3 to 12 s each on 4 vCPUs (AMD EPYC).", "CCSD(T) in a triple-zeta basis, and MP2 in a quadruple-zeta one, in the DFT code (9 atoms): 125 s on 16 vCPUs (AMD EPYC).", "CCSD(T) in a triple-zeta basis, and MP2 in a quadruple-zeta one, in the DFT code (5 atoms): 21 s on 8 vCPUs (AMD EPYC).", "CCSD(T) in a triple-zeta basis, and MP2 in a quadruple-zeta one, in the DFT code (4 atoms): 5 s on 4 vCPUs (AMD EPYC).", "PBE0-D3(BJ) single points of the two unrelaxed fragments, in the DFT code (5 atoms): 8 s on 4 vCPUs (AMD EPYC)."]}